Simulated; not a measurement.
{"reaction": "Ru(CO)4(thf) → Ru(CO)3(thf) + CO", "what": "Loss of CO from tetracarbonyl(tetrahydrofuran)ruthenium as a neutral molecule, in the gas", "ligands": {"CO": "carbonyl", "thf": "tetrahydrofuran"}, "about": "Each species is calculated as one uncharged molecule in vacuum, in its lowest form found, whatever its form in a real solid, liquid or vapour. Molecules are chosen to fill series, and some have never been made.", "series": ["Loss of CO from Ru(CO)4Z (Z neutral) as a neutral molecule, in the gas"], "method": {"program": "The DFT code, in Gaussian basis sets, with all electrons and scalar relativity (X2C).", "structures": "Shapes, conformers and spins were searched with the learned potential OrbMol-v2. The lowest few of each spin were then relaxed in PBE0-D3(BJ), which also gave the harmonic vibrations. That used x2c-TZVPPall on C and H, and the energies' basis on other atoms.", "energies": "Single points on those structures, each with a search for lower electronic states, in x2c-TZVPPall (quadruple zeta from K on) with added diffuse functions, and with no counterpoise correction. Open shells are unrestricted, and so is a singlet where that lowers it. Each species has the spin that is lowest in ωB97M-V, which is the main method. ωB97M(2) is a double hybrid. Its second-order term can fail badly for a partly filled d shell, above all in the first row.", "CCSD(T)": "On restricted Hartree–Fock orbitals, in x2c-TZVPPall, plus MP2's change on going to x2c-QZVPPall with added diffuse functions. Hf to Hg instead have cc-pwCVTZ-PP and cc-pwCVQZ-PP, with core potentials. The valence is correlated, with any shells just under it, and the rest is frozen. It isn't extrapolated to a complete basis.", "thermal_terms": "An ideal gas at 1 bar, of rigid rotors with PBE0-D3(BJ)'s unscaled harmonic vibrations. The entropy of modes under about 100 cm⁻¹ is damped by Grimme's formula. Only one conformer counts, so entropies and free energies of floppy molecules are rough. All the methods share these terms, and the spin–orbit shift.", "charges_and_bond_orders": "Intrinsic charges and spin populations come from the DFT code's own form of intrinsic atomic orbitals, and bond orders are Wiberg–Mayer indices in similar orbitals.", "spin_orbit_coupling": "Its shift is that of self-consistent two-component PBE0, in a triple-zeta basis with spin–orbit core potentials on heavy atoms. A light degenerate radical has its first-order lowering instead, and a free F, Cl or Br atom has its hydride's shift plus that lowering (an atom's from the DFT code's built-in PBE atom)."}, "check_against_measurements": "On 25 measured binding enthalpies of neutral ligands (mostly CO on transition metals, and amines and ethers on group 13), ωB97M-V is off by a mean of 13 kJ/mol (12%), and misses the marks that were set beforehand. Its changes between like molecules are 52% off, and 23 of the 27 clear ones have the right sign. The other methods' mean errors are PBE0-D3(BJ) 14% (a miss), r²SCAN-D4 17% (a miss), ωB97M(2) 27% (a miss), CCSD(T) 9.9% on 18. CCSD(T)'s leaves out 2 cases with a free Cu atom or opposed spins, withheld by a rule made after this check showed that such values can be far off.", "check_of_the_search": "Of 139 random reactions that were searched again, with 2.5 times the effort and other random starts, 0 of 263 species and 2 of 32 saddles came out over 4 kJ/mol lower. The largest fall in a barrier was 41 kJ/mol (13%). The reaction enthalpies moved by a mean of 0.1 kJ/mol (0.04%). That leaves out 1 whose repeat hadn't ended.", "products_less_reactants": {"enthalpy_at_298_K_kJ_per_mol": {"ωB97M-V": 102.7, "PBE0-D3(BJ)": 116.5, "r²SCAN-D4": 123.6, "ωB97M(2)": 107.5, "CCSD(T)": 94.5}, "agreement": "The 5 values agree on its sign. They span 29 kJ/mol, or 28% of ωB97M-V's.", "its_parts_kJ_per_mol": {"ωB97M-V electronic energy": 107.5, "spin–orbit shift": 0.1, "PBE0-D3(BJ) zero-point energy": -6.6, "heating to 298 K": 1.8}, "PBE0-D3(BJ)_entropy_at_298_K_J_per_mol_K": 153, "ωB97M-V_Gibbs_energy_at_1_bar_kJ_per_mol": {"298 K": 57, "500 K": 25, "700 K": -7}, "D3(BJ)_dispersion's_part_of_PBE0's_value_kJ_per_mol": 11.6}, "the_broken_bond_in_PBE0-D3(BJ)": {"ligand": "CO", "distances_Å": {"Ru–C": 1.943}, "bond_order": 0.81, "relaxed_force_constant_N_per_m": 212, "ligand's_intrinsic_charge_e": -0.2, "ligand's_Bader_charge_e": -0.23, "electronic_energy_to_part_the_unrelaxed_fragments_kJ_per_mol": 176, "their_relaxation_afterwards_kJ_per_mol": {"the rest": -52, "the ligand": -2}}, "ceilings_on_the_rate": {"method": "A rough ceiling, as no path was searched: the equilibrium constant, times the rate at which the two products would rejoin if every collision of hard spheres 5 Å across did so, and at most kT/h. A barrier to rejoining, a change of spin or the need to line up makes the real rate lower, perhaps by powers of ten. It's the forward rate alone, in the high-pressure limit, so a small molecule at a reactor's pressure can be far slower, and a surface far faster. The rates aren't checked against measurements, and an error of 10 kJ/mol changes one 8-fold at 300 °C. The methods share their entropies, whose error can be tenfold too, and isn't in the spread.", "200 °C": {"log10_of_the_rate_per_s": {"ωB97M-V": 6.7, "PBE0-D3(BJ)": 5.2, "r²SCAN-D4": 4.4, "ωB97M(2)": 6.1, "CCSD(T)": 7.6}, "spread_across_methods_in_powers_of_ten": 3.2, "in_ωB97M-V": {"set_by": "the products' parting", "ΔH_kJ_per_mol": 101, "log10_of_the_prefactor_of_exp(−ΔH/RT)_per_s": 17.8}}, "300 °C": {"log10_of_the_rate_per_s": {"ωB97M-V": 8.6, "PBE0-D3(BJ)": 7.4, "r²SCAN-D4": 6.7, "ωB97M(2)": 8.2, "CCSD(T)": 9.4}, "spread_across_methods_in_powers_of_ten": 2.7, "in_ωB97M-V": {"set_by": "the products' parting", "ΔH_kJ_per_mol": 100, "log10_of_the_prefactor_of_exp(−ΔH/RT)_per_s": 17.8}}, "400 °C": {"log10_of_the_rate_per_s": {"ωB97M-V": 10.0, "PBE0-D3(BJ)": 8.9, "r²SCAN-D4": 8.4, "ωB97M(2)": 9.6, "CCSD(T)": 10.6}, "spread_across_methods_in_powers_of_ten": 2.3, "in_ωB97M-V": {"set_by": "the products' parting", "ΔH_kJ_per_mol": 99, "log10_of_the_prefactor_of_exp(−ΔH/RT)_per_s": 17.7}}}, "species": [{"species": "Ru(CO)4(thf)", "name": "tetracarbonyl(tetrahydrofuran)ruthenium", "formula": "C8H8O5Ru", "spin": "singlet", "spins_tried": ["singlet", "triplet"], "starts_relaxed": {"by the learned potential": 30, "by DFT, until clearly higher": 7}, "in_PBE0-D3(BJ)": {"bonds_to_the_centre": [{"ligand": "CO", "count": 3, "distances_Å": {"Ru–C": 1.939}, "bond_order": 0.83, "relaxed_force_constant_N_per_m": 216, "ligand's_intrinsic_charge_e": -0.22}, {"ligand": "CO", "count": 1, "distances_Å": {"Ru–C": 1.849}, "bond_order": 1.11, "relaxed_force_constant_N_per_m": 370, "ligand's_intrinsic_charge_e": -0.06}, {"ligand": "thf", "count": 1, "distances_Å": {"Ru–O": 2.191}, "bond_order": 0.22, "relaxed_force_constant_N_per_m": 119, "ligand's_intrinsic_charge_e": 0.16}], "angles_degrees": {"C–Ru–C": [90, 117, 121, 122], "C–Ru–O": [89, 90, 91, 179]}, "centre's_charge_e": {"intrinsic": 0.54, "Bader": 0.77}, "dipole_moment_D": 6.05, "highest_filled_level_eV": -6.16, "orbital_gap_eV": 4.39, "zero_point_energy_kJ_per_mol": 399.0, "entropy_at_298_K_J_per_mol_K": 538, "strongest_harmonic_infrared_bands_[cm⁻¹,km/mol]": [[613, 123], [2052, 1364], [2060, 1305], [2077, 539], [2158, 329]], "atoms_Å": "Ru 0.000 0.000 0.000; C 0.350 0.398 -1.865; O 0.594 0.632 -2.958; C -0.354 1.401 1.299; O -0.498 2.223 2.080; C 1.810 0.118 0.359; O 2.928 0.194 0.574; C -0.010 -1.830 0.647; O 0.055 -2.900 1.043; C -4.120 -0.850 -1.432; C -3.987 0.643 -1.715; C -2.902 1.075 -0.745; O -2.139 -0.117 -0.458; C -2.685 -1.240 -1.167; H -4.553 -1.406 -2.263; H -4.730 -1.025 -0.544; H -4.914 1.193 -1.563; H -3.662 0.803 -2.744; H -2.226 1.825 -1.151; H -3.303 1.435 0.205; H -2.563 -2.117 -0.533; H -2.119 -1.387 -2.092"}}, {"species": "Ru(CO)3(thf)", "name": "tricarbonyl(tetrahydrofuran)ruthenium", "formula": "C7H8O4Ru", "spin": "singlet", "spins_tried": ["singlet", "triplet"], "starts_relaxed": {"by the learned potential": 30, "by DFT, until clearly higher": 5}, "in_PBE0-D3(BJ)": {"bonds_to_the_centre": [{"ligand": "CO", "count": 1, "distances_Å": {"Ru–C": 1.83}, "bond_order": 1.22, "relaxed_force_constant_N_per_m": 391, "ligand's_intrinsic_charge_e": -0.07}, {"ligand": "CO", "count": 2, "distances_Å": {"Ru–C": 1.899}, "bond_order": 1.01, "relaxed_force_constant_N_per_m": 254, "ligand's_intrinsic_charge_e": -0.16}, {"ligand": "thf", "count": 1, "distances_Å": {"Ru–O": 2.159}, "bond_order": 0.21, "relaxed_force_constant_N_per_m": 123, "ligand's_intrinsic_charge_e": 0.15}], "angles_degrees": {"C–Ru–C": [88, 140], "C–Ru–O": [95, 171]}, "centre's_charge_e": {"intrinsic": 0.25, "Bader": 0.64}, "dipole_moment_D": 7.48, "highest_filled_level_eV": -5.98, "orbital_gap_eV": 4.27, "zero_point_energy_kJ_per_mol": 379.0, "entropy_at_298_K_J_per_mol_K": 494, "strongest_harmonic_infrared_bands_[cm⁻¹,km/mol]": [[439, 52], [927, 136], [2029, 1853], [2046, 790], [2132, 426]], "atoms_Å": "Ru 0.000 0.000 0.000; C 0.103 -1.258 1.325; O 0.134 -2.054 2.149; C 1.213 -1.063 -1.002; O 2.108 -1.613 -1.463; C 0.009 1.325 1.359; O 0.244 2.080 2.190; C -1.358 3.166 -2.796; C -0.182 2.612 -3.592; C 0.022 1.247 -2.966; O -0.433 1.381 -1.603; C -1.055 2.664 -1.403; H -2.299 2.746 -3.156; H -1.429 4.252 -2.835; H 0.703 3.234 -3.445; H -0.378 2.546 -4.661; H 1.062 0.924 -2.946; H -0.583 0.474 -3.444; H -1.932 2.513 -0.777; H -0.347 3.311 -0.877"}}, {"species": "CO", "name": "carbon monoxide", "formula": "CO", "smiles": "[C-]#[O+]", "spin": "singlet"}], "run_times": ["search over shapes, conformers and spins, with the learned potential OrbMol-v2, 3 runs (2 to 22 atoms): 11 to 176 s each on 4 vCPUs (Intel Xeon).", "PBE0-D3(BJ) relaxations and vibrations, in the DFT code (22 atoms): 993 s on 16 vCPUs (AMD EPYC).", "single points in four functionals, with PBE0's charges and bond orders, in the DFT code (22 atoms): 184 s on 16 vCPUs (AMD EPYC).", "PBE0-D3(BJ) relaxations and vibrations, in the DFT code (20 atoms): 1,514 s on 8 vCPUs (AMD EPYC).", "single points in four functionals, with PBE0's charges and bond orders, in the DFT code (20 atoms): 409 s on 8 vCPUs (AMD EPYC).", "PBE0-D3(BJ) relaxations and vibrations, in the DFT code (2 atoms): 6 s on 4 vCPUs (AMD EPYC).", "single points in four functionals, with PBE0's charges and bond orders, in the DFT code (2 atoms): 9 s on 4 vCPUs (AMD EPYC).", "PBE0 single points without and with spin–orbit coupling, in the DFT code, 2 runs (20 to 22 atoms): 35 to 45 s each on 8 vCPUs (AMD EPYC).", "CCSD(T) in a triple-zeta basis, and MP2 in a quadruple-zeta one, in the DFT code, 2 runs (20 to 22 atoms): 34 to 53 s each on one H200.", "PBE0 single points without and with spin–orbit coupling, in the DFT code (2 atoms): 3 s on 4 vCPUs (AMD EPYC).", "CCSD(T) in a triple-zeta basis, and MP2 in a quadruple-zeta one, in the DFT code (2 atoms): 3 s on 4 vCPUs (AMD EPYC).", "PBE0-D3(BJ) single points of the two unrelaxed fragments, in the DFT code (20 atoms): 68 s on 8 vCPUs (AMD EPYC)."]}